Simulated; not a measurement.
{"formula": "Rb4P2S6", "space_group": "P2_1/c", "property": "refractive index and optical absorption", "method": {"name": "r²SCAN+rVV10 by independent particles, moved to HSE06's gap, without excitons, local fields, phonons or spin–orbit coupling", "program": "our DFT code", "known_error": "In our tests on 54 crystals with direct gaps over 1.2 eV, it missed the refractive index measured below the gap by 3% on average, while Abbe numbers were about a quarter too high, and absorption near the edge was often only half the measured."}, "notes": ["Coordinates of k are in the reciprocal axes of the conventional cell.", "The remaining notes are on the crystal's structure and ground state.", "The gap in r²SCAN+rVV10 is typically 20 to 30% too narrow, by our tests."], "structure": {"cell": {"a": 13.408, "b": 12.209, "c": 8.697, "beta": 92.32}, "sites": [["Rb", "4e", 0.0692, 0.1844, 0.3783], ["Rb", "4e", 0.2116, 0.6301, 0.7663], ["Rb", "4e", 0.3271, 0.569, 0.3428], ["Rb", "4e", 0.3957, 0.229, 0.2117], ["P", "4e", 0.069, 0.5016, 0.4281], ["P", "4e", 0.4302, 0.5363, 0.9406], ["S", "4e", 0.0317, 0.0603, 0.7193], ["S", "4e", 0.1036, 0.6637, 0.4207], ["S", "4e", 0.1749, 0.0897, 0.0438], ["S", "4e", 0.3152, 0.0626, 0.4959], ["S", "4e", 0.4153, 0.6902, 0.0264], ["S", "4e", 0.4537, 0.5394, 0.7114]], "relaxed_in": "r²SCAN+rVV10", "starting_structure": "a calculated one from the Materials Project"}, "values": {"refractive_index_at_long_wavelengths": 1.94, "electronic_permittivity": 3.77, "refractive_index_at_589_nm": 2.0, "refractive_index_at_589_nm_by_polarisation": {"at 9° from a": 1.96, "nearly perpendicular to the ab plane": 2.01, "along b": 2.03}, "birefringence_at_long_wavelengths": 0.063, "birefringence_at_589_nm": 0.068, "abbe_number": 21, "onset_of_direct_absorption_at_1_per_μm_eV": 4.29, "onset_above_band_gap_eV": 0.23, "onset_of_direct_absorption_at_10_per_μm_eV": 4.6, "direct_absorption_at_589_nm_per_μm": 0, "efficiency_of_an_ideal_solar_cell_0.5_μm_thick_by_direct_absorption_percent": 0.0}, "ground_state": {"method": "r²SCAN+rVV10", "program": "our DFT code", "energy_above_hull_meV_per_atom": 0, "magnetic_order": "none"}, "notes_on_the_results": {"notes": ["Every transition is moved up by 0.74 eV, which makes the least direct gap 4.10 eV, as in HSE06. The band gap in HSE06 is 4.05 eV, and without phonons nothing is absorbed between the two.", "The transition across r²SCAN+rVV10's least direct gap, at a point near k = (0.03, 0, −0.3), is weak: its Kane energy 2|p|²/m is 0.03 eV, as a mean over polarisations. That is summed over the 2 transitions within about 0.03 eV of the lowest. The first transition at that point whose mean Kane energy is 1 eV or more lies 0.63 eV higher.", "Some polarisation reaches 1 per μm at 4.20 eV, and at 4.33 eV all of them do, a spread of 0.13 eV. The first polarisation lies along b and the last nearly perpendicular to the ab plane, 90° apart.", "Up to 11 eV, the mean ε₂, smoothed by 0.1 eV, has peaks of 4.5 at 5.6 eV, 5.3 at 8.2 eV and 6.3 at 9.2 eV.", "The onsets share the error of HSE06's gap. In our tests on crystals other than halides to which it gave 4 to 6 eV, HSE06 missed 14 measured band gaps by 0.4 eV on average, nearly always too narrow, and 28 edges of absorption by as much, either way.", "The remaining notes are on the crystal's structure and ground state.", "An estimate puts this formula's other structure higher. It rests on a stored DFT result in VASP's r²SCAN, shifted by a fit to the scale of our DFT code's r²SCAN+rVV10. Only the shift depends on a structure that a learned potential relaxed."]}, "run_times": {"this_property": ["Our DFT code, HSE06 single point with band energies (48 atoms, 4 k-points, bands at 9 k-points): 61 s on 32 vCPUs (AMD EPYC).", "Our DFT code, r²SCAN+rVV10 single point with independent-particle optics (48 atoms, 16 k-points, 8-point k-mesh for the optics, 412 bands, k·p interpolation between the k-points): 87 s on 16 vCPUs (AMD EPYC).", "Our DFT code, r²SCAN+rVV10 single point with independent-particle optics (48 atoms, 16 k-points, 1 k-point for the optics, 104 empty bands): 53 s on 16 vCPUs (AMD EPYC).", "Together these used 70 vCPU-minutes."]}}